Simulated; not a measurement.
{"formula": "NiAsO2", "space_group": "P2/c", "property": "relaxed structure and formation energy", "method": {"name": "r²SCAN", "program": "dft", "known_error": "On oxides and halides in our tests, it missed measured formation enthalpies by 0.07 eV per atom and volumes by 1% on average. Its competing phases and elements may have used any of our builds. Put on one zero, their energies agreed within 0.13 meV per atom in nine of ten, but about one magnetic run in fifty ended in another state."}, "notes": ["A learned potential took the relaxation's first steps, and DFT finished it. No distortion of lower symmetry was looked for, except any that an order of spins or orbitals brings, so the crystal may be unstable against one.", "The hull is built from a list of measured and predicted phases of these elements, in the same method. Most of those were relaxed by a learned potential and then loosely by DFT, which in a few left the potential's cell as it was.", "In our tests the cohesive energies of 22 transition metals missed by 0.4 eV per atom on average, and a compound carries its elements' errors in proportion.", "The states at the Fermi level are averaged over about 0.1 eV.", "Our list of phases has no other structure of this formula, so none was compared.", "Without a U, r²SCAN can turn an insulating oxide or halide with moments into a metal.", "r²SCAN can give a metal moments that are too large, or that the real one lacks, and can choose the wrong order."], "caution": "Some of these results are doubtful; see the notes after them.", "structure": {"cell": {"a": 5.667, "b": 3.229, "c": 5.295, "beta": 108.85}, "sites": [["Ni", "2e", 0, 0.2483, 0.25], ["As", "2f", 0.5, 0.4889, 0.25], ["O", "4g", 0.1941, 0.2478, 0.6483]], "relaxed_in": "r²SCAN", "before_relaxation": {"source": "a calculated one from the Alexandria database", "space_group": "R-3m", "cell": {"a": 2.985, "c": 17.873}, "sites": [["Ni", "3a", 0, 0, 0], ["As", "3b", 0, 0, 0.5], ["O", "6c", 0, 0, 0.3943]]}}, "values": {"formation_energy_eV_per_atom": -0.939, "energy_above_hull_meV_per_atom": 216, "cohesive_energy_eV_per_atom": 4.24, "band_gap_eV": 0.0, "states_at_fermi_level_per_eV_per_atom": 0.06, "unenhanced_sommerfeld_coefficient_mJ_per_K2_per_mol_of_atoms": 0.13, "density_g_per_cm3": 6.0, "volume_Å3_per_atom": 11.46, "magnetic_order": "antiferromagnetic", "kind_of_order_is_decided_in_this_method": false, "net_moment_μB_per_formula_unit": 0.0, "dimensions_of_bonding": 3, "is_polar": false, "nearest_neighbours_Å": {"As–O": 1.85, "Ni–O": 2.04}, "neighbours": {"Ni": "6 O (2 at 2.04, 2 at 2.11 and 2 at 2.13 Å) [NiO₆ octahedron, angles 80 to 99°]", "As": "2 O at 1.85 Å (125° apart) and 2 As at 2.65 Å", "O": "1 As at 1.85 Å and 3 Ni (1 at 2.04, 1 at 2.11 and 1 at 2.13 Å)"}, "shortest_distances_of_other_pairs_Å": {"Ni–Ni": 3.1}, "lowest_mixture_of_other_formulas": [{"formula": "NiAs2O4", "space_group": "P4_2/mbc", "share_of_atoms": 0.723, "formation_energy_eV_per_atom": -1.272, "structure_is_from": "the Materials Project"}, {"formula": "NiO", "space_group": "Fm-3m", "share_of_atoms": 0.174, "formation_energy_eV_per_atom": -1.167, "structure_is_from": "the Materials Project"}, {"formula": "Ni11As8", "space_group": "P4_12_12", "share_of_atoms": 0.103, "formation_energy_eV_per_atom": -0.309, "structure_is_from": "the Materials Project"}], "energy_above_that_mixture_meV_per_atom": 216}, "notes_on_the_results": {"notes": ["The crystal's relaxation began in space group R-3m with 4 atoms in the primitive cell, and didn't keep that symmetry.", "Through its 6 O, Ni shares edges with 6 Ni. That count leaves out As.", "The formation energy is relative to ferromagnetic fcc Ni, black As (not its usual form) and O₂ molecules.", "The magnetic order is undecided, since the lowest states are too close to rank with confidence.", "The pattern of the opposed spins is in doubt, since the order that was lowest in rougher runs seems to lack a change of structure by which the ground state gained.", "It has no gap, as the valence and conduction bands overlap, by at least 0.38 eV."]}, "run_times": {"relaxation_and_ground_state": ["The learned potential PET-OMat, first guess at the structure, which DFT may not use (4 atoms): 10 s on 4 vCPUs (AMD EPYC).", "r²SCAN single point, 18 runs: from 6 s (4 atoms, 722 k-points, spin-polarised, light settings) to 23 s (8 atoms, 288 k-points, spin-polarised, light settings) on 4 vCPUs (Intel Xeon), summing to 3.7 min.", "r²SCAN single point, 10 runs (spin-polarised): from 8 s (16 atoms, 200 k-points, light settings) to 2.2 min (16 atoms, 1,568 k-points) on 16 vCPUs (Intel Xeon), summing to 7.3 min.", "r²SCAN relaxation, 2 runs (4 atoms, 1,024 k-points, 7 steps): 14 s and 18 s (spin-polarised) on 4 vCPUs (Intel Xeon).", "r²SCAN relaxation, 10 runs (spin-polarised): from 15 s (8 atoms, 420 k-points, 6 steps) to 2.0 min (4 atoms, 5,776 k-points, 7 steps) on 16 vCPUs, summing to 6.9 min.", "r²SCAN single point with band energies, 3 runs (16 atoms, 1,568 k-points, spin-polarised): from 83 s (bands at 41 k-points) to 1.9 min (bands at 326 k-points) on 16 vCPUs (Intel Xeon), summing to 4.8 min.", "Together these used 5.4 vCPU-hours."]}}